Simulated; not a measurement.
{"formula": "BaTb2ZnO5", "space_group": "Pnma", "property": "band gap under pressure", "method": {"name": "r²SCAN, from cells of slightly less and more volume with the shape and atoms relaxed, at 0 K", "program": "our DFT code", "known_error": "In our tests of r²SCAN on nine mostly stiff crystals without moments, the gap's dE/d ln V was on average 1.0 eV from the measured one and its dE/dP 7 meV per GPa, though a soft crystal's error per GPa can be many times that; none of those tests used our PAW files with 4f in the core."}, "notes": ["The remaining notes are on the crystal's structure and ground state.", "Tb is calculated as trivalent, with its 4f electrons held in the core, so their moment and levels are left out. Its PAW file is pslibrary's, regenerated with an added f projector that was set by agreement with VASP.", "Tb's filled 4f level can really lie above the anions' bands, and narrow the gap greatly.", "The gap in r²SCAN is usually too narrow, unless a real 4f level lies inside it."], "caution": "Some of these results are doubtful; see the notes after them.", "structure": {"cell": {"a": 12.373, "b": 5.727, "c": 7.092}, "sites": [["Ba", "4c", 0.1, 0.25, 0.0768], ["Tb", "4c", 0.2077, 0.25, 0.6197], ["Tb", "4c", 0.4254, 0.25, 0.9], ["Zn", "4c", 0.3495, 0.25, 0.309], ["O", "4c", 0.3997, 0.25, 0.5727], ["O", "8d", 0.0657, 0.5037, 0.6665], ["O", "8d", 0.2248, 0.0022, 0.3572]], "relaxed_in": "r²SCAN", "starting_structure": "a measured one from the Crystallography Open Database"}, "values": {"gap_slope_with_pressure_meV_per_GPa": null, "gap_slope_with_log_volume_eV": null, "least_direct_gap_slope_with_log_volume_eV": null, "hydrostatic_bulk_modulus_GPa": 139}, "ground_state": {"method": "r²SCAN", "program": "our DFT code", "energy_above_hull_meV_per_atom": 0, "band_gap_eV": 3.6, "magnetic_order_without_4f_moments": "none"}, "notes_on_the_results": {"notes": ["With 2% less and more volume (steps of 0.02 in ln V), and the shape and atoms relaxed, the pressure changes by +2.90 and −2.66 GPa, which is a bulk modulus of 139 GPa. Each 1% of volume changes a by 0.32%, b by 0.29% and c by 0.40%.", "The r²SCAN gap changes by −1 meV when squeezed and by −11 meV when stretched. Those make no single slope. The squeezed side alone gives a dE/d ln V of 0.05 eV and the stretched side −0.56, and neither counts as a result.", "The least direct gap changes by −1 meV when squeezed and by −11 meV when stretched. Those make no single slope. The squeezed side alone gives a dE/d ln V of 0.05 eV and the stretched side −0.56, and neither counts as a result."]}, "run_times": {"this_property": ["Our DFT code, r²SCAN relaxation in a fixed cell, 6 runs (36 atoms, 80 k-points): from 33 s (3 steps) to 50 s (5 steps) on 16 vCPUs (AMD EPYC), summing to 4.0 min.", "Our DFT code, r²SCAN single point with band energies, 3 runs (36 atoms, bands at 25 k-points): from 13 s (24 k-points) to 21 s (16 k-points) on 16 vCPUs (AMD EPYC), summing to 51 s.", "Together these used 78 vCPU-minutes."]}}